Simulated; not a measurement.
{"formula": "YCo2RhB", "space_group": "P4/mmm", "property": "magnetic ground state among collinear orders", "method": {"name": "r²SCAN", "program": "dft", "known_error": "On metals of V to Ni other than oxides and halides in our tests, it told rightly whether a magnet has a net moment or is an antiferromagnet in 82 of 96, made strong magnets' net moments 14% too large on average, and gave moments to 13 of 22 that have no magnetic order. Its competing phases and elements may have used any of our builds. Put on one zero, their energies agreed within 0.13 meV per atom in nine of ten, but about one magnetic run in fifty ended in another state."}, "notes": ["The moments are spins alone, and a site's is that within a sphere whose radius is about 0.4 of its atom's shortest bond.", "r²SCAN puts the magnetic metals Cr, Fe and Co too low in energy beside many of their compounds, so one that has been made can seem unstable, most of all where that element is among its competing phases.", "Plain r²SCAN's moments in the antiferromagnetic metals that we tested were about right where the measured ones are large, but 1 to 2 μB too high where those are about 2 μB or less. Plain r²SCAN also gives moments, small or large, to many metals that have no magnetic order."], "caution": "Some of these results are doubtful; see the notes after them.", "structure": {"cell": {"a": 4.014, "c": 4.144}, "sites": [["Y", "1a", 0, 0, 0], ["Co", "2e", 0, 0.5, 0.5], ["Rh", "1c", 0.5, 0.5, 0], ["B", "1d", 0.5, 0.5, 0.5]], "relaxed_in": "r²SCAN", "starting_structure": "a calculated one from the Alexandria database"}, "values": {"magnetic_order": "antiferromagnetic", "kind_of_order_is_decided_in_this_method": true, "net_moment_μB_per_formula_unit": 0.0, "site_moments_μB": {"Co": [1.22, -1.22], "B": [0.04, -0.04]}, "list_of_orders": [{"order": "the ground state's order (spins opposed in none of the Co–Co pairs at 2.83 Å, none at 4.01 Å and all at 4.15 Å)", "energy_meV_per_magnetic_atom": -19.9}, {"order": "parallel spins", "energy_meV_per_magnetic_atom": 0}, {"order": "spins opposed in half of the Co–Co pairs at 2.83 Å, all at 4.01 Å and none at 4.15 Å", "energy_meV_per_magnetic_atom": 12.6}, {"order": "spins opposed in half of the Co–Co pairs at 2.83 Å, all at 4.01 Å and all at 4.15 Å", "energy_meV_per_magnetic_atom": 29}, {"order": "spins opposed in all of the Co–Co pairs at 2.83 Å, none at 4.01 Å and all at 4.15 Å", "energy_meV_per_magnetic_atom": 82}]}, "ground_state": {"method": "r²SCAN", "program": "dft", "energy_above_hull_meV_per_atom": 123}, "notes_on_the_results": {"notes": ["By their coarse meshes of k-points, the list's energies can be several meV off.", "Spins are parallel out to 4.01 Å, and opposed in all of the Co–Co pairs at 4.14 Å and in all at 5.02 Å. The spins form alternating (001) layers, 4.1 Å apart.", "This is the lowest state found from nine collinear starts. The list's distances and energies, per Co, are from rougher runs with fewer k-points, on the structure relaxed from parallel spins. With the two compared states relaxed and with the full k-points, this state lies 19.5 meV per Co below parallel spins. The list leaves out further states, from +31 up."]}}